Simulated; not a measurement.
{"formula": "LiGaO2", "space_group": "R-3m", "property": "refractive index and optical absorption", "method": {"name": "r²SCAN by independent particles, moved to HSE06's gap, without excitons, local fields, phonons or spin–orbit coupling", "program": "dft", "known_error": "In our tests on 54 crystals with direct gaps over 1.2 eV, it missed the refractive index measured below the gap by 3% on average, while Abbe numbers were about a quarter too high, and absorption near the edge was often only half the measured."}, "notes": ["The remaining notes are on the crystal's structure and ground state.", "The measured crystal that matches it was made under high pressure, and may be only metastable at normal pressure.", "A real form can lie above another if it is made at high pressure or temperature. DFT can also misrank two forms, as r²SCAN puts rutile above anatase, and hcp Co above bcc.", "The gap in r²SCAN is typically 20 to 30% too narrow, by our tests."], "values": {"refractive_index_at_long_wavelengths": 1.82, "electronic_permittivity": 3.3, "refractive_index_at_589_nm": 1.84, "refractive_index_at_589_nm_by_polarisation": {"across c": 1.86, "along c": 1.8}, "birefringence_at_long_wavelengths": 0.054, "birefringence_at_589_nm": 0.057, "abbe_number": 58, "onset_of_direct_absorption_at_1_per_μm_eV": 6.17, "onset_above_band_gap_eV": 0.25, "onset_of_direct_absorption_at_10_per_μm_eV": 6.56, "direct_absorption_at_589_nm_per_μm": 0, "efficiency_of_an_ideal_solar_cell_0.5_μm_thick_by_direct_absorption_percent": 0.0}, "measured": ["Measured on LiGaO2 (Pna21): electronic permittivity 3.017 (along c, ellipsometry).", "Measured on LiGaO2 (Pna21): electronic permittivity 2.99 (along a, spectroscopic ellipsometry).", "Measured on LiGaO2 (Pna21): electronic permittivity 2.931 (along b, ellipsometry).", "Measured on LiGaO2 (Pna21): refractive index 1.7852 (single crystal, at 470 nm, greatest principal value).", "Measured on LiGaO2 (Pna21): refractive index 1.7768 (single crystal, at 500 nm, middle principal value).", "Measured on LiGaO2 (Pna21): refractive index 1.7589 (single crystal, at 620 nm, middle principal value).", "Measured on LiGaO2 (Pna21): refractive index 1.7604 (single crystal, at 660 nm, greatest principal value).", "Measured on LiGaO2 (Pna21): refractive index 1.6955 (single crystal, at 2600 nm, least principal value)."], "structure": {"cell": {"a": 2.908, "c": 14.408}, "sites": [["Li", "3a", 0, 0, 0], ["Ga", "3b", 0, 0, 0.5], ["O", "6c", 0, 0, 0.2415]], "relaxed_in": "r²SCAN", "starting_structure": "a measured one from the Crystallography Open Database"}, "ground_state": {"method": "r²SCAN", "program": "dft", "energy_above_hull_meV_per_atom": 38, "magnetic_order": "none"}, "notes_on_the_results": {"notes": ["Every transition is moved up by 1.05 eV, which makes the least direct gap 6.12 eV, as in HSE06. The band gap in HSE06 is 5.92 eV, and without phonons nothing is absorbed between the two.", "The transition across r²SCAN's least direct gap, at Γ, is forbidden or nearly so: its Kane energy 2|p|²/m is under 0.01 eV. The first transition at that point whose mean Kane energy is 1 eV or more lies 0.03 eV higher.", "Some polarisation reaches 1 per μm at 6.14 eV, and at 6.25 eV all of them do, a spread of 0.12 eV. By axis, it is first reached at 6.25 eV across c and 6.14 eV along c.", "Up to 13 eV, the mean ε₂, smoothed by 0.1 eV, has a peak of 6.0 at 11.1 eV.", "The onsets share the error of HSE06's gap. In our tests on crystals other than halides to which it gave 4 to 6 eV, HSE06 missed 14 measured band gaps by 0.4 eV on average, nearly always too narrow, and 28 edges of absorption by as much, either way.", "The remaining notes are on the crystal's structure and ground state.", "The crystal lies 38 meV per atom above another structure of this formula, a measured one (COD 1526802) in space group Pna2_1."]}, "run_times": {"this_property": ["HSE06 single point with band energies (4 atoms, 196 k-points, bands at 4 k-points): 5 s on 16 vCPUs (Intel Xeon).", "r²SCAN single point with independent-particle optics (4 atoms, 500 k-points, 24 bands, k·p interpolation between the k-points): 12 s on 4 vCPUs (AMD EPYC).", "r²SCAN single point with independent-particle optics (4 atoms, 500 k-points, 1 k-point for the optics, 8 empty bands): 4 s on 4 vCPUs (AMD EPYC).", "Together these used 2.4 vCPU-minutes."]}}